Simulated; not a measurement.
{"step": "Si–H + H on an anion → bare Si + H₂, in a cell of charge +1", "site": "a dangling bond on Si, backed by three O", "place": "3.8 Å into the amorphous SiO₂ from interface 1, Si(001) under SiO₂", "stack": "SiO₂ on Si(001) (model 4)", "series": ["the step X–H + H on an anion → bare X + H₂, in a cell of charge +1 (X is the site's own atom), at the dangling bonds in a stack of SiO₂ on Si(001) (model 4)"], "model": "The clean cell has 280 atoms and is 11.5 × 11.5 Å in the plane. It repeats 18 Å of Si and 16 Å of amorphous SiO₂, with no vacuum. In the plane the Si has r²SCAN's lattice constant (a = 5.444 Å). The film is one small, fully bonded network of about 2.2 g/cm³, which stands in for the glass. The channel's atoms with one, two and three bonds to O number 1, 5 and 6 at interface 1, and 3, 2 and 6 at interface 2. The cell is one of 48 networks that were annealed by switching bonds under a model of springs, with six H atoms on chosen sorts of site. The learned potential PET-MAD relaxed the lowest, and r²SCAN chose among eight for a low energy, a clean gap, a small field in the channel and a usual density. The cell was aged until 47 anneals and pushes with PET-MAD proposed nothing that r²SCAN put 0.01 eV lower. r²SCAN then relaxed its atoms and its period. A real interface has many local structures, and this is only one.", "method": "Plane-wave PAW DFT in our DFT code, with waves that fade out about a cutoff of 510 eV and end at 561, the one k-point (¼, ¼, ¼) and 0.01 eV of Gaussian smearing. A model of springs sketched routes for this step, with its possible partners and the sides from which they meet. PET-MAD and another learned potential followed those, and proposed 7 routes. The meta-GGA r²SCAN took a single point at each one's top, and relaxed the ends of each, with all atoms free in a fixed lattice. It ran a climbing-image nudged elastic band of five inner images on 1 of them. The screened hybrid HSE06 then relaxed that route's ends and band again. The values in the double range-separated hybrid HISS are single points on HSE06's structures. A charge's periodic images are removed by this study's own solution of Komsa and Pasquarello's model for layered dielectrics. A band edge is the bulk's in the same functional, lined up by the potential in its layer. Every functional's start, top and end were solved with a search for lower electronic states. This is one step at one site of one model, and another mechanism can be lower. The energies have no vibrations, tunnelling or temperature.", "known_errors": "Against 10 measured activation energies of H₂'s reaction with dangling bonds and of the H's loss, with zero-point terms, HSE06 was 0.35 eV off on average (16% of their size). That missed our marks, but beat predicting no change between like cases. The others' mean misses were: HISS 0.36 eV (17%), r²SCAN 0.39 eV (18%). At the Si and Ge of a channel, its barriers counted from H₂ in the gas were on average 0.33 eV too low (21%), and its energies to free an H atom 0.48 eV too high (18%). Some of the measured barriers count from H₂ dissolved in the oxide, which could move that first error by 0.1 eV (6%) either way. Those are all in Si, SiGe, SiC or SiO₂, and no other material's, passivant's or step's energy was checked. This stack's HSE06 barrier for holes from Si into amorphous SiO₂, as a mean over its interfaces, is 0.81 eV (18%) under the median of 4 laboratories' measurements. This stack's HSE06 barrier for electrons from the valence edge of Si into amorphous SiO₂, as a mean over its interfaces, is 0.43 eV (10%) under the median of 2 laboratories' measurements. In 162 cases drawn at random, a wider search from another seed found a top over 0.1 eV lower in r²SCAN for 11, by up to 1.05 eV (65% of its barrier). In 124 cases, VASP's r²SCAN barrier on the same structures differed by 0.01 eV on average (0.9%). A site alone was relaxed once from the clean stack's structure, with no search for lower forms. ", "notes": ["In HSE06 and r²SCAN the step between the relaxed ends differs from its name, as Si123–O190 also forms.", "In r²SCAN another route's start, with the reactants placed otherwise, lies 0.72 eV under this one's, so the barrier from there is that much higher."], "conventions": "The reaction energy is the end's less the start's. Each is this route's own local minimum, with the reactants or the products side by side, and their lowest form can lie well under it. Atoms keep their numbers in the clean stack, but for added ones and the site's own H, which follow those, and z runs across the layers. Each near atom is given in one periodic image, so a bond may cross the cell's edge. An IAO charge is an atom's charge in our DFT code's intrinsic atomic orbitals. This thin cell's gap is wider than the bulk's, so it can hold a carrier on atoms that it would leave in a thick layer.", "bonds_in_HSE06": {"broken": ["Si123–H281", "O245–H282"], "formed": ["Si123–O190", "H281–H282"]}, "barrier_eV": {"HSE06": 0.53, "HISS": 0.6, "r²SCAN": 0.45}, "reverse_barrier_eV": {"HSE06": 0.81, "HISS": 0.89, "r²SCAN": 0.77}, "reaction_energy_eV": {"HSE06": -0.28, "HISS": -0.29, "r²SCAN": -0.32}, "eV over the neutral dangling bond alone, H₂ in the gas and a hole at the valence edge of Si": {"start": {"HSE06": -0.98, "HISS": -1.19, "r²SCAN": -0.58}, "top": {"HSE06": -0.46, "HISS": -0.59, "r²SCAN": -0.13}, "end": {"HSE06": -1.27, "HISS": -1.48, "r²SCAN": -0.91}}, "agreement_of_the_functionals": {"spread_of_the_barrier": "0.15 eV, or 28% of HSE06's barrier", "all_give_the_reaction_energy_one_sign": true}, "paths": {"HSE06": {"distance_along_it_angstrom": [0.0, 0.53, 1.05, 1.6, 2.22, 2.63, 3.19], "uncorrected_energy_eV": [0.0, 0.06, 0.52, 0.22, -0.22, -0.26, -0.28], "lengths_angstrom": {"Si123–O190": [3.02, 2.88, 2.65, 2.18, 1.78, 1.77, 1.77], "Si123–H281": [1.49, 1.49, 1.66, 1.95, 2.36, 2.49, 2.6], "O245–H282": [0.99, 1.01, 1.41, 1.86, 2.21, 2.43, 2.78], "H281–H282": [1.63, 1.41, 0.9, 0.77, 0.75, 0.75, 0.75]}}, "r²SCAN": {"distance_along_it_angstrom": [0.0, 0.53, 1.02, 1.79, 2.27, 2.81, 3.4], "uncorrected_energy_eV": [0.0, 0.07, 0.44, 0.01, -0.27, -0.3, -0.32], "lengths_angstrom": {"Si123–O190": [3.04, 2.91, 2.71, 2.02, 1.78, 1.77, 1.77], "Si123–H281": [1.49, 1.5, 1.67, 2.11, 2.43, 2.56, 2.63], "O245–H282": [0.99, 1.02, 1.44, 1.97, 2.22, 2.45, 2.77], "H281–H282": [1.61, 1.36, 0.89, 0.76, 0.75, 0.74, 0.75]}}}, "hydrogen's_vibrations_in_r²SCAN": {"moving_atoms_with_all_others_held": ["H281", "H282"], "harmonic_modes_per_cm": {"start": [497, 837, 971, 1268, 2132, 3186], "top": ["241i", 551, 1023, 1179, 1580, 2422], "end": [201, 206, 272, 346, 521, 4365]}, "zero_point_energy_to_add_eV": {"barrier": {"H": -0.132, "D": -0.094}, "reverse_barrier": {"H": 0.052, "D": 0.037}, "reaction_energy": {"H": -0.185, "D": -0.131}}}, "rates": {"about": "Estimates as (kT/h) exp(−barrier/kT), with any zero-point term above, and with no entropy or tunnelling. They are for atoms that already lie as at that end, so the supply of a reactant isn't in them. A barrier under 0.15 eV has none, nor has a path with no top between its ends, or an end that is held or that lies over a dip. The isotope ratio is from the harmonic partition functions of the modes above. An error of 0.1 eV is a factor of 18 at 125 °C, and of 6 at 400 °C.", "forward at 125 °C": {"log10_per_second": {"HSE06": 7.9, "HISS": 7.0, "r²SCAN": 8.9}, "spread_in_decades": 1.9, "rate_over_that_with_D_for_every_moving_H": 3.3}, "forward at 400 °C": {"log10_per_second": {"HSE06": 10.2, "HISS": 9.6, "r²SCAN": 10.8}, "spread_in_decades": 1.2, "rate_over_that_with_D_for_every_moving_H": 2.2}, "reverse at 125 °C": {"log10_per_second": {"HSE06": 2.0, "HISS": 1.0, "r²SCAN": 2.5}, "spread_in_decades": 1.5, "rate_over_that_with_D_for_every_moving_H": 1.5}, "reverse at 400 °C": {"log10_per_second": {"HSE06": 6.7, "HISS": 6.1, "r²SCAN": 7.0}, "spread_in_decades": 0.9, "rate_over_that_with_D_for_every_moving_H": 1.7}}, "electrons_in_HSE06": {"gap of Si, eV": 1.13, "start": {"iao_charges": {"H281": -0.18, "H282": 0.43, "Si123": 1.58, "O245": -0.75}}, "top": {"iao_charges": {"H281": -0.06, "H282": 0.25, "Si123": 1.74, "O245": -0.86}}, "end": {"iao_charges": {"H281": 0.02, "H282": 0.01, "Si123": 1.83, "O245": -0.92}}}, "ends_in_HSE06": {"start": [{"atom": "H281", "bonds_angstrom": {"Si123": 1.487}}, {"atom": "H282", "bonds_angstrom": {"O245": 0.985}}, {"atom": "Si123", "bonds_angstrom": {"H281": 1.487, "O197": 1.609, "O191": 1.614, "O270": 1.669}, "bond_angles_degrees": [104.6, 106.7, 108.3, 108.9, 112.9, 114.8]}, {"atom": "O245", "bonds_angstrom": {"H282": 0.985, "Si131": 1.71, "Si141": 1.759}, "bond_angles_degrees": [108.5, 108.5, 141.1]}], "end": [{"atom": "H281", "bonds_angstrom": {"H282": 0.748}}, {"atom": "H282", "bonds_angstrom": {"H281": 0.748}}, {"atom": "Si123", "bonds_angstrom": {"O270": 1.591, "O197": 1.6, "O191": 1.639, "O190": 1.766}, "bond_angles_degrees": [85.1, 102.3, 109.7, 115.0, 116.2, 121.7]}, {"atom": "O245", "bonds_angstrom": {"Si131": 1.588, "Si141": 1.596}, "bond_angles_degrees": [150.8]}]}, "near_atoms_in_HSE06_angstrom": {"start": {"H282": [0.43, 0.15, -0.38], "H281": [-0.39, -0.73, 0.72], "O245": [0.66, 0.94, -0.92], "Si123": [-1.81, -0.38, 0.42], "O270": [-1.74, 0.44, -1.04], "Si141": [-0.83, 1.69, -1.48], "Si131": [2.32, 1.28, -0.7], "O209": [2.74, 0.11, 0.31], "O197": [-2.33, 0.62, 1.56], "O191": [-2.62, -1.77, 0.31], "O264": [-1.17, 2.99, -0.64], "O233": [2.32, 2.67, 0.09], "O275": [-0.52, 2.17, -2.95], "O177": [3.0, 1.25, -2.13], "O252": [1.81, -2.58, 2.54], "O125": [-0.11, 1.24, 4.06], "O188": [-0.02, -1.34, 4.03], "Si110": [-3.46, 1.78, 1.78], "O266": [0.59, 0.4, -4.29], "O190": [-4.44, -0.69, -1.04], "Si5": [-3.99, -2.16, -0.49], "O243": [-4.35, 1.68, 0.4], "Si133": [0.15, 1.94, -4.45], "Si7": [-5.22, 0.59, -0.44]}, "top, those over 0.1 Å from the start": {"H282": [0.0, 0.0, 0.0], "H281": [-0.38, -0.6, 0.56], "O245": [0.57, 0.96, -0.86], "Si123": [-1.97, -0.27, 0.2], "O270": [-1.82, 0.52, -1.2], "Si131": [2.19, 1.22, -0.65], "O209": [2.64, 0.08, 0.39], "O197": [-2.36, 0.65, 1.44], "O191": [-2.49, -1.79, 0.22], "O177": [2.96, 1.16, -2.05], "O190": [-4.35, -0.65, -0.91], "O243": [-4.44, 1.71, 0.44]}, "end, those over 0.1 Å from the start": {"H282": [0.0, -0.85, 0.78], "H281": [-0.27, -0.54, 1.4], "O245": [0.7, 1.08, -1.1], "Si123": [-2.45, -0.26, 0.03], "O270": [-1.72, 0.44, -1.2], "Si141": [-0.71, 1.7, -1.53], "Si131": [2.22, 1.26, -0.69], "O209": [2.64, 0.1, 0.38], "O197": [-2.53, 0.62, 1.37], "O191": [-2.43, -1.88, 0.23], "O275": [-0.63, 2.24, -3.04], "O177": [3.16, 1.2, -1.99], "Si110": [-3.53, 1.85, 1.8], "O190": [-4.08, -0.51, -0.6], "Si5": [-3.89, -2.3, -0.41], "O243": [-4.54, 1.86, 0.49], "Si7": [-5.26, 0.71, -0.38]}}, "run_times": ["r²SCAN relaxation in our DFT code (280 atoms): 58 s on 16 vCPUs (AMD EPYC).", "r²SCAN single point with a search for lower states in our DFT code, 2 runs (279 to 280 atoms): 129 to 396 s each on 16 vCPUs (AMD EPYC, Intel Xeon).", "sketches of the reaction's routes from a model of springs: 7 s on 2 vCPUs (AMD EPYC).", "searches for saddles and their ends with a learned potential, and not DFT (281 atoms): 50 s on one shared H100.", "r²SCAN single point in our DFT code, 7 runs (281 atoms): 41 to 98 s each on 16 vCPUs (AMD EPYC, Intel Xeon).", "r²SCAN relaxation of a reaction's end in our DFT code, 15 runs (279 to 281 atoms): 113 to 493 s each on 16 vCPUs (AMD EPYC, Intel Xeon, Intel Xeon 6975P-C).", "search of the reaction's routes with the learned potential PET-MAD (281 atoms): 886 s on 16 vCPUs (AMD EPYC).", "r²SCAN elastic band in our DFT code (281 atoms): 2,085 s on 16 vCPUs (Intel Xeon).", "r²SCAN single point with a search for lower states in our DFT code, 3 runs (281 atoms): 12 s each on one H100.", "HSE06 relaxation in our DFT code (280 atoms): 356 s on 16 vCPUs (AMD EPYC).", "HSE06 single point with a search for lower states in our DFT code, 5 runs (279 to 281 atoms): 36 to 40 s each on one H100.", "HSE06 relaxation of a reaction's end in our DFT code, 3 runs (279 to 281 atoms): 18 to 19 s each on one H100.", "HSE06 elastic band in our DFT code (281 atoms): 107 s on one H100.", "HISS single point with a search for lower states in our DFT code, 4 runs (279 to 281 atoms): 50 to 53 s each on one H100.", "HISS single point with a search for lower states in our DFT code (280 atoms): 61 s on one H200.", "r²SCAN displacements of hydrogen in our DFT code, 3 runs (281 atoms): 490 to 649 s each on 16 vCPUs (Intel Xeon 6975P-C)."]}